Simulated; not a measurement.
{"formula": "Ba3In4Sn2", "space_group": "C2/m", "property": "Mössbauer parameters", "of": {"nucleus": "119Sn"}, "method": {"name": "r²SCAN", "program": "dft", "known_error": "In our tests its isomer shifts missed 27 measured ones by 0.12 mm/s on average, and its splittings were typically a quarter off, and too large for tin(II)."}, "notes": ["The parameters are for atoms at rest. Velocities are for the γ ray of 23.87 keV. The splitting has the sign of eQVzz, for the excited level's tabulated quadrupole moment Q of −132 mb (Stone, IAEA, INDC(NDS)-0833, 2021).", "The isomer shift is against CaSnO₃ or SnO₂, from the density at the nucleus by a straight line that is fitted to the measured shifts of 27 sites. How well it ranks similar crystals hasn't been tested.", "Spin–orbit coupling is left out, which can move the gradients at and beside In and Sn. In our tests it moved some heavy elements' by next to nothing, and Bi's in Bi₂Se₃ by over half."], "structure": {"cell": {"a": 13.343, "b": 4.886, "c": 9.902, "beta": 98.67}, "sites": [["Ba", "2a", 0, 0, 0], ["Ba", "4i", 0.3261, 0, 0.3394], ["In", "4i", 0.0247, 0, 0.3631], ["In", "4i", 0.2584, 0, 0.9307], ["Sn", "4i", 0.3823, 0, 0.7159]], "relaxed_in": "r²SCAN", "starting_structure": "a calculated one from the Alexandria database"}, "values": {"sites": {"Sn": {"isomer_shift_mm_per_s": 1.94, "quadrupole_splitting_mm_per_s": 0.96, "Vzz_1e21_V_per_m2": -11.5, "asymmetry": 0.16, "Vzz_axis": "at 77° to its shortest bond (to In)"}}}, "ground_state": {"method": "r²SCAN", "program": "dft", "energy_above_hull_meV_per_atom": 18, "magnetic_order": "none"}, "notes_on_the_results": {"notes": ["By Löwdin's projections, Sn's valence shell holds 1.29 s and 2.91 p electrons, of which the p orbital along the axis of Vzz holds 1.12 electrons, and the two across it 0.89 each on average. These counts move charge from anions to cations, so they compare only between sites with like neighbours, and to about 0.03 electron. In our tests such counts followed large changes of a gradient, but not always those of about 10%. In a few test crystals an s electron was worth about +3.6 mm/s of shift, and a p electron −0.4."]}, "run_times": {"this_property": ["r²SCAN single point with electric field gradients, 2 runs (9 atoms): 23 s (588 k-points) and 43 s (1,470 k-points) on 16 vCPUs (AMD EPYC).", "r²SCAN single point (9 atoms, 300 k-points): 13 s on 16 vCPUs (AMD EPYC).", "Together these used 21 vCPU-minutes."]}}